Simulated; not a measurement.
{"formula": "Hf3SiO8", "space_group": "P-43m", "property": "shifts of the vibrations at Γ with pressure", "method": {"name": "harmonic modes at Γ, from force constants by perturbation theory in r²SCAN, in cells with 2% less and more volume, with the shape and atoms relaxed", "program": "The DFT code, with our own scripts for the modes and their slopes", "known_error": "In our tests on 14 insulators without moments, half of 62 measured slopes, all under 10 cm⁻¹ per GPa, were met within 0.4, and nine in ten within 1.1."}, "notes": ["A Grüneisen parameter is −d ln ν/d ln V, and a slope is that times the frequency over the bulk modulus, both at zero pressure and 0 K.", "In our tests, two codes' Grüneisen parameters differed by up to 0.15 for lines above 170 cm⁻¹, and mostly by up to 0.4 for those from 90 to 150, and none under 90 was compared. For a line near 90 cm⁻¹ that pressure softens fast, they were −5.9 and −4.4.", "Polar modes are taken at their transverse frequencies.", "The values leave out spin–orbit coupling.", "The remaining notes are on the crystal's structure and ground state.", "The gap in r²SCAN is typically 20 to 30% too narrow, by our tests."], "structure": {"cell": {"a": 4.998}, "sites": [["Hf", "3c", 0, 0.5, 0.5], ["Si", "1a", 0, 0, 0], ["O", "4e", 0.193, 0.193, 0.193], ["O", "4e", 0.6957, 0.6957, 0.6957]], "relaxed_in": "r²SCAN", "starting_structure": "a calculated one from the Alexandria database"}, "values": {"highest_mode_slope_cm-1_per_GPa": 3.5, "highest_mode_gruneisen_parameter": 1.06, "least_gruneisen_parameter_of_modes_from_50_cm-1": 0.07, "modes": [{"frequency_cm-1": 85, "symmetry": "T1", "allowed_in": "neither Raman nor infrared", "gruneisen_parameter": 6.6, "slope_cm-1_per_GPa": 2.2, "kinetic_energy_and_motion": "Hf 87%"}, {"frequency_cm-1": 199, "symmetry": "T2", "allowed_in": "Raman and infrared", "gruneisen_parameter": 1.55, "slope_cm-1_per_GPa": 1.2, "kinetic_energy_and_motion": "Hf 57%, O 35%"}, {"frequency_cm-1": 257, "symmetry": "T2", "allowed_in": "Raman and infrared", "gruneisen_parameter": 1.66, "slope_cm-1_per_GPa": 1.7, "kinetic_energy_and_motion": "Hf 58%, O 41%"}, {"frequency_cm-1": 290, "symmetry": "T1", "allowed_in": "neither Raman nor infrared", "gruneisen_parameter": 2.08, "slope_cm-1_per_GPa": 2.4, "kinetic_energy_and_motion": "O 88%; turns SiO₄ groups"}, {"frequency_cm-1": 319, "symmetry": "T2", "allowed_in": "Raman and infrared", "gruneisen_parameter": 0.07, "slope_cm-1_per_GPa": 0.1, "kinetic_energy_and_motion": "O 68%, Si 30%"}, {"frequency_cm-1": 340, "symmetry": "E", "allowed_in": "Raman", "gruneisen_parameter": 1.36, "slope_cm-1_per_GPa": 1.8, "kinetic_energy_and_motion": "O 100%; bends SiO₄ groups"}, {"frequency_cm-1": 469, "symmetry": "A1", "allowed_in": "Raman", "gruneisen_parameter": 0.2, "slope_cm-1_per_GPa": 0.4, "kinetic_energy_and_motion": "O 100%"}, {"frequency_cm-1": 547, "symmetry": "T2", "allowed_in": "Raman and infrared", "gruneisen_parameter": 0.88, "slope_cm-1_per_GPa": 1.9, "kinetic_energy_and_motion": "O 89%; bends SiO₄ groups"}, {"frequency_cm-1": 566, "symmetry": "T1", "allowed_in": "neither Raman nor infrared", "gruneisen_parameter": 1.93, "slope_cm-1_per_GPa": 4.3, "kinetic_energy_and_motion": "O 99%; stretches Hf–O"}, {"frequency_cm-1": 580, "symmetry": "T2", "allowed_in": "Raman and infrared", "gruneisen_parameter": 1.62, "slope_cm-1_per_GPa": 3.7, "kinetic_energy_and_motion": "O 81%, Si 16%; stretches Hf–O"}, {"frequency_cm-1": 719, "symmetry": "E", "allowed_in": "Raman", "gruneisen_parameter": 1.33, "slope_cm-1_per_GPa": 3.8, "kinetic_energy_and_motion": "O 100%; stretches Hf–O"}, {"frequency_cm-1": 799, "symmetry": "A1", "allowed_in": "Raman", "gruneisen_parameter": 0.93, "slope_cm-1_per_GPa": 2.9, "kinetic_energy_and_motion": "O 100%; stretches Si–O symmetrically"}, {"frequency_cm-1": 829, "symmetry": "T2", "allowed_in": "Raman and infrared", "gruneisen_parameter": 1.06, "slope_cm-1_per_GPa": 3.5, "kinetic_energy_and_motion": "O 67%, Si 32%; stretches Si–O antisymmetrically"}], "bulk_modulus_GPa": 253}, "ground_state": {"method": "r²SCAN", "program": "dft", "energy_above_hull_meV_per_atom": 69, "magnetic_order": "none"}, "notes_on_the_results": {"notes": ["A separate calculation of its harmonic spectrum, by frozen waves, found no imaginary mode at its own wavevectors."]}, "run_times": {"this_property": ["r²SCAN relaxation in a fixed cell, 2 runs (12 atoms, 500 k-points, 3 steps): 18 to 22 s each on 4 vCPUs (AMD EPYC).", "r²SCAN relaxation in a fixed cell (12 atoms, 500 k-points, 3 steps): 11 s on 16 vCPUs (AMD EPYC).", "r²SCAN DFPT Γ-point phonons with their ground state, 3 runs (12 atoms, 5×5×5 k-mesh): 14 to 24 s each on 16 vCPUs (AMD EPYC), summing to 58 s.", "Together these used 21 vCPU-minutes."]}}